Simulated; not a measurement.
{"formula": "CuP4N7", "space_group": "Pmn2_1", "property": "relaxed structure and formation energy", "method": {"name": "r²SCAN", "program": "dft", "known_error": "On compounds other than oxides and halides in our tests, it missed measured formation enthalpies by 0.06 eV per atom and volumes by 1.6% on average. Its competing phases and elements may have used any of our builds. Put on one zero, their energies agreed within 0.13 meV per atom in nine of ten, but about one magnetic run in fifty ended in another state."}, "notes": ["A learned potential took the relaxation's first steps, and DFT finished it. No distortion of lower symmetry was looked for, except any that an order of spins or orbitals brings, so the crystal may be unstable against one.", "The hull is built from a list of measured and predicted phases of these elements, in the same method. Most of those were relaxed by a learned potential and then loosely by DFT, which in a few left the potential's cell as it was.", "In our tests the cohesive energies of 22 transition metals missed by 0.4 eV per atom on average, and a compound carries its elements' errors in proportion.", "A label such as P1 counts that element's sites, in the structure's order.", "The formation energy is relative to fcc Cu, black P (measured enthalpies usually start from red P or else from white P, which lies higher) and N₂ molecules.", "Our list of phases has no other structure of this formula, so none was compared.", "The gap in r²SCAN is typically 20 to 30% too narrow, by our tests."], "structure": {"cell": {"a": 12.076, "b": 4.962, "c": 4.647}, "sites": [["Cu", "2a", 0, 0.1624, 0], ["P", "4b", 0.1197, 0.6686, 0.0815], ["P", "4b", 0.2491, 0.8242, 0.553], ["N", "2a", 0, 0.7665, 0.9732], ["N", "4b", 0.1384, 0.7311, 0.4125], ["N", "4b", 0.1413, 0.3553, 1.0002], ["N", "4b", 0.2179, 0.8693, 0.9096]], "relaxed_in": "r²SCAN", "before_relaxation": {"source": "a calculated one from the Alexandria database", "space_group": "Pmn2_1", "cell": {"a": 12.174, "b": 4.99, "c": 4.681}, "sites": [["Cu", "2a", 0, 0.1634, 0], ["P", "4b", 0.1198, 0.6691, 0.0769], ["P", "4b", 0.2495, 0.8246, 0.5473], ["N", "2a", 0, 0.7676, 0.97], ["N", "4b", 0.1389, 0.732, 0.4072], ["N", "4b", 0.1409, 0.355, 0.9961], ["N", "4b", 0.2175, 0.8692, 0.9039]]}}, "values": {"formation_energy_eV_per_atom": -0.353, "energy_above_hull_meV_per_atom": 22, "cohesive_energy_eV_per_atom": 4.6, "band_gap_eV": 3.18, "gap_is_direct": false, "least_direct_gap_eV": 3.2, "density_g_per_cm3": 3.4, "volume_Å3_per_atom": 11.6, "magnetic_order": "none", "dimensions_of_bonding": 3, "is_polar": true, "nearest_neighbours_Å": {"P–N": 1.56, "Cu–N": 1.96}, "neighbours": {"Cu": "3 N (2 at 1.96 and 1 at 1.97 Å) [CuN₃ trigonal plane]", "P1 and P2": "4 N at 1.56 to 1.74 Å", "N1 and N3": "2 P at 1.61 to 1.62 Å (128 to 129° apart) and 1 Cu at 1.96 to 1.97 Å", "N2": "2 P at 1.56 and 1.59 Å (126° apart)", "N4": "3 P (2 at 1.71 and 1 at 1.74 Å)"}, "lowest_mixture_of_other_formulas": [{"formula": "P3N5", "space_group": "C2/c", "share_of_atoms": 0.889, "formation_energy_eV_per_atom": -0.421, "structure_is_from": "the Materials Project"}, {"formula": "Cu", "share_of_atoms": 0.083}, {"formula": "N2", "space_group": "Pa-3", "share_of_atoms": 0.028, "formation_energy_eV_per_atom": -0.016, "structure_is_from": "the Materials Project"}], "energy_above_that_mixture_meV_per_atom": 22}, "notes_on_the_results": {"notes": ["Through its 3 N, Cu shares corners with 6 P. Through its 4 N, P1 shares corners with 2 Cu and 5 P (P–N–P 119 to 129°). Through its 4 N, P2 shares corners with 1 Cu and 6 P (P–N–P 116 to 129°).", "No moments survive from a start with parallel spins.", "The band gap is indirect, from the zone-boundary point k = (0, 0.5, 0) to a point near k = (0, 0.5, 0.3). The least direct gap lies at a point near k = (0, 0.5, 0.3). Here k is in the reciprocal axes of the conventional cell."]}, "run_times": {"relaxation_and_ground_state": ["The learned potential PET-MAD, first guess at the structure, which DFT may not use (24 atoms): 16 s on 4 vCPUs (AMD EPYC).", "r²SCAN single point, 2 runs (24 atoms): 18 s (32 k-points, spin-polarised) and 28 s (128 k-points) on 4 vCPUs (AMD EPYC).", "r²SCAN relaxation (24 atoms, 32 k-points, 7 steps): 14 s on 16 vCPUs (AMD EPYC).", "r²SCAN single point with band energies, 2 runs (24 atoms, 32 k-points): 10 s (bands at 31 k-points) and 17 s (bands at 70 k-points) on 16 vCPUs (AMD EPYC).", "r²SCAN single point with band energies (24 atoms, 32 k-points, bands at 20 k-points): 26 s on 4 vCPUs (AMD EPYC).", "Together these used 17 vCPU-minutes."]}}